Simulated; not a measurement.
{"step": "Ir(CH2CCH2)* → Ir* + CH2CCH2*", "face": "Ir(111)", "about": "Part of a network of reactions for the thermal atomic layer deposition of Ir on itself. The slab was cut from the crystal at rev-vdW-DF2's lattice (a = 3.859 Å), and is 11.1 Å thick, with its lowest 67% of atoms held. In rev-vdW-DF2's tests of this slab with Cl, CO and an adatom, a finer k-mesh than the energies' moved an energy of adsorption by up to 0.02 eV (1.0%), a wider cell (where the site was the same) by 0.05 eV (2.3%), and more held layers by 0.06 eV (2.9%), where the percentages are of those energies' mean size.", "method": "Plane-wave PAW DFT in our DFT code. rev-vdW-DF2 made the structures and vibrations, from starts that learned potentials proposed, and r²SCAN+rVV10, optB88-vdW and RPBE are single points on those structures. optB88-vdW is close kin to rev-vdW-DF2, so their agreement shows little, and RPBE has no dispersion, so it binds large fragments too weakly. A star marks what is adsorbed. Each fragment is alone in its cell on a clean face, where a film that grows is crowded and rough. Energies are electronic, with no zero-point energy unless they say so. The slab is Ir96, with its lowest 64 atoms held, in a cell of 1.03 nm² by 27.5 Å, with a dipole correction. Its k-mesh is 2×2 shifted for structures and 3×3 shifted for energies, which are extrapolated from a Gaussian smearing of 0.2 eV. Each energy had a search for lower electronic states. rev-vdW-DF2's also tested for a magnet, and the other methods have spin only where it found one. Wavenumbers are with the slab held still, so by the reduced mass the stretch of a bond to one of its atoms is too low, by up to about half where that atom is much the lighter. Reactants and products are each at their lowest found, and apart, from runs that aren't among those timed here. Atoms count as bonded within 1.22 times the sum of their covalent radii plus 0.1 Å, and hollows of different stacking aren't told apart.", "search": "The learned potential PET-MAD began 32 scans, and refined the lowest, which it also tried at 24 other places. Another learned potential climbed from 32 copies of the lowest tops. DFT tried 4 of the lowest paths, and a lower one may exist. Moves between sites and conformers are taken to be faster than the step. One calculator jumped between all these structures, which is the likely cause of any warning on its trajectory's energy.", "known_errors": ["Against 15 barriers of small molecules on Ru, Rh, Ir and NiAl, derived from measurements (three are those of functionals that match molecular beams, one of them RPBE), the mean absolute error was 0.41 eV (46% of the mean size) in rev-vdW-DF2, 0.50 (55%) in r²SCAN+rVV10, 0.35 (39%) in optB88-vdW and 0.16 (18%) in RPBE. On average rev-vdW-DF2 put the 7 from the gas 0.56 eV (77%) too low, the 5 splittings on the surface 0.29 eV (31%) too low and the 3 recombinations 0.28 eV (22%) too high. In rev-vdW-DF2, 29 differences between them of over 0.2 eV (0.87 on average) were 58% off, and 86% had the right sign. So rev-vdW-DF2 missed our pass mark (0.2 eV and 25%, with differences under 50% off and 85% right in sign). RPBE met it. Trends between faces are barely tested. No measured case had a halogen, a precursor or a large ligand, or was on Mo or a silicide.", "In all 26 whole reactions that were checked against tabulated enthalpies (of metal halides, carbonyls and RuO₄), all four methods put the way from the gaseous precursor to the film too far uphill, by a mean 1.6 to 1.9 eV a molecule (47% to 57% of the mean size). Their spread doesn't show this error, and how it's shared among the steps is unknown.", "A random 162 steps were searched again on PET-MAD alone, about three times as hard and from another seed. In rev-vdW-DF2 its top was over 0.1 eV lower (about 14% of a typical barrier) in 24, and that much higher in 11. Only 10 of the lower ones were converged saddles that lead to the products, and those were at most 0.5 eV lower.", "As a test of the program alone, VASP made r²SCAN+rVV10 single points on the same structures for 1099 steps of smaller fragments without spin. Its barriers differed from our DFT code's by a mean 0.004 eV (0.6% of their mean size), and by at most 0.03."], "outcome": "The top is a saddle that was converged on DFT's forces, with a negative curvature along its mode. DFT relaxations from its two sides gave the structures before and after it. Those could stop at 0.05 eV/Å, so either may be a shelf and no true minimum.", "top_above_the_reactants_eV": {"rev-vdW-DF2": 0.57, "r²SCAN+rVV10": 0.61, "optB88-vdW": 0.56, "RPBE": 0.69, "range": "0.13 eV, 21% of their mean size (0.05 eV without RPBE)"}, "reaction_energy_eV": {"rev-vdW-DF2": 0.14, "r²SCAN+rVV10": 0.12, "optB88-vdW": 0.17, "RPBE": 0.26, "range": "0.14 eV, 81% of their mean size (0.05 eV without RPBE)", "signs": "agree"}, "rates": {"about": "By transition-state theory, at kT/h over the highest in free energy of the top and the two sides, with no tunnelling, diffusion or count of equivalent paths. Where two fragments meet, a constant is per site, and is to be multiplied by both coverages. The adsorbate's atoms vibrate harmonically on a rigid slab, with imaginary modes and those under 50 cm⁻¹ raised to that, which understates the entropy of what is loosely bound.", "°C": [200, 300, 400], "forward": {"rev-vdW-DF2_zero_point_change_to_the_top_eV": -0.01, "rev-vdW-DF2_prefactor_over_the_top_at_300_°C_per_s": "4.8e+12", "log10_rate_constant_per_s": {"rev-vdW-DF2": [6.7, 7.7, 8.5], "r²SCAN+rVV10": [6.2, 7.4, 8.2], "optB88-vdW": [6.7, 7.8, 8.5], "RPBE": [5.4, 6.7, 7.6], "range": [1.3, 1.1, 0.9], "range_without_RPBE": [0.5, 0.4, 0.3]}}, "backward": {"rev-vdW-DF2_zero_point_change_to_the_top_eV": -0.02, "rev-vdW-DF2_prefactor_over_the_top_at_300_°C_per_s": "4.5e+12", "log10_rate_constant_per_s": {"rev-vdW-DF2": [8.3, 9.1, 9.6], "r²SCAN+rVV10": [7.6, 8.5, 9.1], "optB88-vdW": [8.6, 9.3, 9.9], "RPBE": [8.3, 9.1, 9.6], "range": [1.0, 0.8, 0.8], "range_without_RPBE": [1.0, 0.8, 0.8]}}}, "in_rev-vdW-DF2": {"apart": {"Ir(CH2CCH2)*": "Ir to 3 Ir; C to 1 Ir (×2)", "Ir*": "Ir to 3 Ir", "CH2CCH2*": "C to 1 Ir (×2); C to 2 Ir"}, "along_the_path": {"before": {"eV_against_the_top_on_the_structures_mesh": -0.24, "parting_Ir1–C5_Å": 2.09, "bonded": "Ir to 3 Ir; C to 1 Ir (×3)"}, "top": {"eV_against_the_top_on_the_structures_mesh": 0.0, "parting_Ir1–C5_Å": 2.68, "bonded": "Ir to 3 Ir; C to 1 Ir (×3)"}, "after": {"eV_against_the_top_on_the_structures_mesh": -0.1, "parting_Ir1–C5_Å": 3.28, "bonded": "Ir to 3 Ir; C to 1 Ir (×2); C to 3 Ir"}}, "at_the_top": {"bonds_to_the_slab_Å": {"Ir1–Ir(s)": [2.49, 2.5, 2.53], "C2–Ir(s)": [2.17], "C5–Ir(s)": [2.05], "C6–Ir(s)": [2.17]}, "own_bonds_Å": {"C2–H3": 1.1, "C2–H4": 1.1, "C2–C5": 1.46, "C5–C6": 1.46, "C6–H7": 1.1, "C6–H8": 1.1}, "bader_charge_e": -0.26, "bader_charges_e": {"Ir1": -0.03, "C2": -0.11, "H3": 0.04, "H4": 0.04, "C5": -0.17, "C6": -0.11, "H7": 0.04, "H8": 0.04}, "work_function_eV": {"clean": 5.75, "with_it": 4.77}, "d_band_centre_of_the_bonded_atoms_when_clean_eV": -2.13, "largest_move_of_a_slab_atom_Å": 0.12, "wavenumbers_cm-1": "95i 78 92 127 165 251 334 394 447 545 709 735 922 925 965 973 1114 1227 1398 1411 2958 2961 3026 3031", "structure_Å": "Ir1 0.00 0.00 2.02; C2 2.26 2.74 2.16; H3 1.27 3.16 2.38; H4 3.03 3.11 2.85; C5 2.32 1.33 1.83; C6 3.52 0.57 2.15; H7 4.22 1.06 2.85; H8 3.38 -0.49 2.38; Ir(s) 0.06 -1.61 0.11; Ir(s) -1.36 0.84 0.11; Ir(s) 1.40 0.80 0.07; Ir(s) 2.74 3.21 0.09; Ir(s) 4.16 0.76 0.09"}}, "run_times": ["a search for a fragment's poses with the learned potential PET-MAD (104 atoms): 796 s on 16 vCPUs (AMD EPYC).", "a search for a step's saddles with the learned potential PET-MAD (104 atoms): 1,488 s on 16 vCPUs (AMD EPYC).", "rev-vdW-DF2 search for a saddle and its ends in our DFT code, with the learned potential PET-MAD choosing the steps, 2 runs (104 atoms): 718 to 1,570 s each on 16 vCPUs (AMD EPYC).", "rev-vdW-DF2 relaxation of a slab in our DFT code (96 atoms): 58 s on 16 vCPUs (AMD EPYC).", "rev-vdW-DF2 single point on a slab in our DFT code, with a search for lower electronic states, 3 runs (96 to 104 atoms): 30 to 751 s each on 16 vCPUs (AMD EPYC).", "r²SCAN+rVV10 single point on a slab in our DFT code, with a search for lower electronic states, 2 runs (96 to 104 atoms): 206 to 406 s each on 16 vCPUs (AMD EPYC).", "optB88-vdW single point on a slab in our DFT code, with a search for lower electronic states, 2 runs (96 to 104 atoms): 52 to 120 s each on 16 vCPUs (AMD EPYC).", "RPBE single point on a slab in our DFT code, with a search for lower electronic states, 2 runs (96 to 104 atoms): 39 to 125 s each on 16 vCPUs (AMD EPYC).", "searches for saddles and their ends with a learned potential, and not DFT (104 atoms): 13 s on one shared H100.", "rev-vdW-DF2 force constants of an adsorbate by finite differences in our DFT code, 2 runs (104 atoms): 784 to 825 s each on 16 vCPUs (AMD EPYC, Intel Xeon)."]}